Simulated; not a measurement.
{"formula": "ZnInON", "space_group": "Pmc2_1", "property": "surface energy and band edges", "of": {"face": "(1 1 0)", "termination": "ZnInON, with ZnInON at 1.00 Å beneath it as cut"}, "method": {"name": "r²SCAN on a slab, with HSE06 for the band edges that are marked so", "program": "dft", "known_error": "In our tests on ten faces, ionisation energies were on average 0.4 eV off in HSE06 and 0.8 in r²SCAN, and up to 1.1 and 1.7 too low (MgO), and seven faces' affinities 0.3 and 0.4 eV off on average, and up to 0.9 and 1.2; the surface energy is untested."}, "notes": ["The band edges are the crystal's own, and leave out the face's states in the gap.", "The cut breaks 5.4 In–N (2.09 Å) and 5.4 Zn–O (2.11 Å) bonds per nm², for the two new faces together.", "The slab is bare and stoichiometric. A learned potential (PET-OMat) chose its cut and starting positions, from which r²SCAN relaxed it, with its middle held. A reconstruction may have been missed.", "The remaining notes are on the crystal's structure and ground state.", "The gap of an oxide of Zn, Cd, In or tetravalent Sn in r²SCAN is often half the real one."], "caution": "Some of these results are doubtful; see the notes after them.", "structure": {"cell": {"a": 3.48, "b": 5.803, "c": 5.474}, "sites": [["Zn", "2a", 0, 0.1532, 0], ["In", "2b", 0.5, 0.3176, 0.4899], ["O", "2b", 0.5, 0.3267, 0.8824], ["N", "2a", 0, 0.1616, 0.3601]], "relaxed_in": "r²SCAN", "starting_structure": "a calculated one from the Open Quantum Materials Database", "slab": {"atoms": 48, "thickness_A": 17.9, "surface_cell": {"a": 5.47, "b": 6.77, "gamma": 90.0}}}, "values": {"surface_energy_J_per_m2": 1.38, "ionisation_energy_eV": 5.6, "electron_affinity_eV": 5.13, "ionisation_energy_hse06_eV": 6.15, "electron_affinity_hse06_eV": 4.81, "gap_at_face_eV": 0.25, "filled_surface_states_above_valence_top_eV": 0.22, "tensile_surface_stress_averaged_over_directions_N_per_m": -1.0, "outer_atoms_move_out_from_slab_middle_A": {"Zn": -0.24, "N": 0.28, "O": -0.08, "In": -0.36}}, "ground_state": {"method": "r²SCAN", "program": "dft", "energy_above_hull_meV_per_atom": 58, "magnetic_order": "none"}, "notes_on_the_results": {"notes": ["The surface stress isn't converged with thickness: a thinner slab gives -1.2 N/m."]}, "run_times": {"this_property": ["The learned potential PET-OMat, first guess at the structure, which DFT may not use (8 atoms): 7 s on 4 vCPUs (AMD EPYC).", "The learned potential PET-OMat, screening and relaxations of candidate slabs, 4 runs (at most 128 atoms): from 35 s (1 face) to 5.0 min (13 faces) on 16 vCPUs, summing to 7.0 min.", "r²SCAN relaxation in a fixed cell, 7 runs (cell with vacuum): from 13 s (24 atoms, 35 k-points, 4 steps) to 2.0 min (80 atoms, 30 k-points, 5 steps) on 16 vCPUs (Intel Xeon), summing to 7.1 min.", "r²SCAN single point, 9 runs: from 13 s (8 atoms, 315 k-points) to 63 s (24 atoms, 54 k-points, cell with vacuum) on 4 vCPUs (Intel Xeon), summing to 4.4 min.", "r²SCAN single point, 20 runs: from 15 s (32 atoms, 54 k-points, cell with vacuum) to 6.0 min (80 atoms, 56 k-points, cell with vacuum) on 16 vCPUs (Intel Xeon), summing to 30 min.", "r²SCAN single point with band energies, 3 runs (cell with vacuum): from 47 s (32 atoms, 54 k-points, bands at 37 k-points) to 3.1 min (80 atoms, 56 k-points, bands at 16 k-points) on 16 vCPUs (Intel Xeon), summing to 4.7 min.", "r²SCAN single point with band energies, 2 runs (8 atoms, bands at 1 k-point): 9 s (160 k-points) and 14 s (250 k-points) on 4 vCPUs (Intel Xeon).", "HSE06 single point with band energies (8 atoms, 160 k-points, bands at 2 k-points): 25 s on 16 vCPUs (Intel Xeon).", "HSE06 single point, 3 runs (cell with vacuum): from 30 s (24 atoms, 15 k-points) to 2.4 min (48 atoms, 9 k-points) on 16 vCPUs (Intel Xeon), summing to 4.8 min.", "Together these used 15 vCPU-hours.", "These runs were for 7 cuts of its faces together."]}}